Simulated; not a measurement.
{"formula": "ZnGa2Te2S2", "space_group": "P1", "property": "Seebeck coefficient against doping and temperature", "of": {"carriers": "electrons"}, "method": {"name": "Boltzmann equation at a constant relaxation time, on HSE06's bands with spin–orbit coupling, as our own script fitted them to its levels and r²SCAN's", "program": "The DFT code and BoltzTraP2 26.3.1", "known_error": "In our only tests with gaps over 1 eV in r²SCAN, on three oxides and TiCoSb, whose gaps reach 2.2 eV, it fell short of all 14 measured coefficients, typically by a third."}, "notes": ["BoltzTraP2 interpolated the bands from 666 k-points that symmetry leaves distinct, and misses further points near the edges by about 2 meV.", "Each mass is that of one parabolic band with as many electrons and the same conductivity or Seebeck coefficient.", "The values without an axis are for grains of all orientations side by side. In so low a symmetry the axes are the conductivity's principal ones, which are found anew at each doping and temperature.", "While one sign of carrier conducts, the coefficient depends on how the relaxation time changes with energy, and not on its length. The second set of values has scattering in proportion to the density of states, which in doped crystals missed measurements by more, nearly always falling short, and sometimes had the wrong sign.", "Doping only moves the Fermi level in the static crystal's bands, which is crude at 10²¹ per cm³. Phonon drag and polarons are left out, and whether the crystal can be so doped or so heated isn't calculated.", "The remaining notes are on the crystal's structure and ground state.", "The gap in r²SCAN+rVV10 is typically 20 to 30% too narrow, by our tests."], "values": {"net_doping_per_cm3": [1e+18, 1e+19, 1e+20, 1e+21], "seebeck_coefficient_microvolt_per_K": {"300 K": [-350, -186, -89, -38], "600 K": [-506, -317, -168, -73], "900 K": [-602, -407, -232, -103]}, "seebeck_coefficient_with_scattering_by_density_of_states_microvolt_per_K": {"300 K": [-248, -86, -15, 1], "600 K": [-372, -186, -54, -2], "900 K": [-458, -265, -101, -12]}, "seebeck_coefficient_by_axis_microvolt_per_K": {"best conducting": {"300 K": [-354, -191, -97, -38], "600 K": [-518, -329, -178, -71], "900 K": [-612, -416, -238, -99]}, "second": {"300 K": [-346, -182, -80, -42], "600 K": [-494, -305, -156, -80], "900 K": [-591, -396, -225, -112]}, "third": {"300 K": [-348, -182, -86, -34], "600 K": [-500, -311, -162, -68], "900 K": [-595, -400, -225, -100]}}, "conductivity_over_relaxation_time_1e18_per_ohm_m_s": {"300 K": [0.12, 1.2, 9.6, 60], "600 K": [0.1, 0.98, 8.6, 57], "900 K": [0.082, 0.81, 7.4, 52]}, "conductivity_over_relaxation_time_by_axis_1e18_per_ohm_m_s": {"best conducting": {"300 K": [0.16, 1.5, 13, 97], "600 K": [0.14, 1.4, 13, 90], "900 K": [0.12, 1.2, 11, 80]}, "second": {"300 K": [0.12, 1.2, 8.8, 50], "600 K": [0.095, 0.92, 7.6, 48], "900 K": [0.073, 0.72, 6.4, 44]}, "third": {"300 K": [0.085, 0.8, 6.4, 35], "600 K": [0.068, 0.66, 5.6, 33], "900 K": [0.054, 0.53, 4.8, 31]}}, "fermi_level_above_the_conduction_band_bottom_eV": {"300 K": [-0.03, 0.05, 0.17, 0.4], "600 K": [-0.14, -0.02, 0.14, 0.38], "900 K": [-0.3, -0.11, 0.08, 0.35]}, "conductivity_mass_in_electron_masses": {"300 K": [0.23, 0.24, 0.29, 0.47], "600 K": [0.28, 0.29, 0.33, 0.5], "900 K": [0.34, 0.35, 0.38, 0.54]}, "seebeck_mass_in_electron_masses": {"300 K": [0.33, 0.39, 0.68, 1.3], "600 K": [0.55, 0.58, 0.78, 1.3], "900 K": [0.77, 0.79, 0.9, 1.2]}, "highest_power_factor_over_relaxation_time_1e10_W_per_m_K2_s": {"300 K": 9.2, "600 K": 32, "900 K": 57}, "doping_at_that_power_factor_per_cm3": {"300 K": 3e+20, "600 K": 5e+20, "900 K": 6e+20}, "seebeck_coefficient_at_that_power_factor_microvolt_per_K": {"300 K": -61, "600 K": -94, "900 K": -125}, "with_a_coefficient_of_at_least_100_microvolt_per_K": {"highest_power_factor_over_relaxation_time_1e10_W_per_m_K2_s": {"300 K": 6.9, "600 K": 32}, "doping_at_that_power_factor_per_cm3": {"300 K": 7e+19, "600 K": 5e+20}, "seebeck_coefficient_at_that_power_factor_microvolt_per_K": {"300 K": -100, "600 K": -100}}, "gap_of_these_bands_eV": 2.28}, "structure": {"cell": {"a": 5.531, "b": 5.727, "c": 6.741, "alpha": 113.03, "beta": 113.61, "gamma": 90.2}, "sites": [["Zn", "1a", 0, 0, 0], ["Ga", "1a", 0.2795, 0.7742, 0.4919], ["Ga", "1a", 0.4944, 0.5486, 0.9857], ["Te", "1a", 0.092, 0.1563, 0.7146], ["Te", "1a", 0.864, 0.3994, 0.2704], ["S", "1a", 0.3802, 0.8897, 0.2371], ["S", "1a", 0.6279, 0.6567, 0.7453]], "relaxed_in": "r²SCAN+rVV10", "starting_structure": "a calculated one from the Open Quantum Materials Database"}, "ground_state": {"method": "r²SCAN+rVV10", "program": "dft", "energy_above_hull_meV_per_atom": 38, "magnetic_order": "none"}, "notes_on_the_results": {"notes": ["The bands are r²SCAN's, corrected by a fit to HSE06's own levels at 51 k-points. Near the edges the fit misses a point that is left out of it by about 3 meV, on average.", "The bands have a gap of 2.28 eV, against a gap of 1.86 eV in r²SCAN with spin–orbit coupling.", "Within 0.3 eV of their bottom, the conduction bands have minima at Γ (one valley), at the zone-boundary point k = (0.5, −0.5, 0) (one valley, 0.06 eV higher), at the zone-boundary point k = (0.5, 0.5, −0.5) (one valley, 0.11 eV higher) and at the zone-boundary point k = (0, 0, 0.5) (one valley, 0.19 eV higher). Here k is in the reciprocal axes of the conventional cell. Valleys with a barrier of under 15 meV between them count as one.", "The highest power factor is sought among the dopings of 10¹⁷ to 10²¹ per cm³ that give the coefficient the carriers' own sign, and leave the Fermi level within 0.5 eV of the gap. At 300 and 600 K its coefficient is under 100 μV/K in size, so the carriers' own conduction of heat would leave a poor thermoelectric."]}, "run_times": {"this_property": ["r²SCAN single point, 2 runs (7 atoms): 13 s (4×4×4 k-mesh) and 35 s (240 k-points) on 4 vCPUs (AMD EPYC).", "r²SCAN single point with band energies (7 atoms, 4×4×4 k-mesh, bands at 202 k-points): 20 s on 16 vCPUs (AMD EPYC).", "r²SCAN single point with band energies, 3 runs (7 atoms, 4×4×4 k-mesh): from 14 s (bands at 15 k-points) to 18 s (bands at 44 k-points) on 4 vCPUs (AMD EPYC), summing to 48 s.", "r²SCAN+SOC single point with band energies, 8 runs (7 atoms, 4×4×4 k-mesh): from 11 s (bands at 10 k-points) to 32 s (bands at 154 k-points) on 16 vCPUs (AMD EPYC), summing to 3.1 min.", "Gaussian-process model of a hybrid's correction to the bands, 3 runs: 3 to 4 s each on 4 vCPUs (AMD EPYC), summing to 10 s.", "HSE06+SOC single point with band energies, 2 runs (7 atoms, 36 k-points, light settings): 85 s (bands at 14 k-points) and 93 s (bands at 18 k-points) on 16 vCPUs (AMD EPYC).", "BoltzTraP2, band interpolation and Boltzmann transport (7 atoms, 14 bands, 666 irreducible k-points): 12 s on 4 vCPUs (AMD EPYC).", "BoltzTraP2, band interpolation and search for valleys (7 atoms, 14 bands, 666 irreducible k-points): 10 s on 4 vCPUs (AMD EPYC).", "Together these used 1.9 vCPU-hours."]}}